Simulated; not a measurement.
{"formula": "K2YNpS4", "space_group": "P2/m", "property": "magnetic ordering temperature, exchange couplings and magnons", "method": {"name": "r²SCAN linear response, with a classical Monte Carlo", "program": "The DFT code and UppASD 6.0.2", "known_error": "Our tests had too few crystals with such spins to give its error."}, "notes": ["These values belong to the calculated collinear order, which may well not be the real one, and another order would have others.", "The spins are turned slightly, with all the electrons free to relax, and the energy is mapped on E = −Σ J e·e over pairs of unit vectors, so a positive J favours parallel spins.", "The response is on a k-mesh of 128 points, with 92 empty bands and a smearing of 0.05 eV.", "The Curie–Weiss temperature is much rougher than an ordering temperature, and can have the wrong sign where couplings compete.", "With the same couplings, quantum spins S would have mean-field and Curie–Weiss temperatures (S + 1)/S times as large as these classical ones.", "The remaining notes are on the crystal's structure and ground state.", "A partly filled 5f shell has several states in r²SCAN, and a calculation can end in one that is up to 0.1 eV per atom above the lowest, with another gap and another ranking of the magnetic orders.", "The ground state's moments on neptunium are the spins alone, without the orbital moments that spin–orbit coupling brings. The real moments on neptunium, and their order, may be quite different, or they may vanish.", "r²SCAN puts the filled 5f levels of neptunium too high and the empty ones too low, so the real gap may be much wider than r²SCAN's.", "r²SCAN+rVV10 can choose the wrong magnetic order, or give one to a crystal that really has none."], "caution": "Some of these results are doubtful; see the notes after them.", "values": {"curie_temperature_K": null}, "structure": {"cell": {"a": 7.068, "b": 4.096, "c": 7.635, "beta": 108.08}, "sites": [["K", "1a", 0, 0, 0], ["K", "1e", 0.5, 0.5, 0], ["Y", "1f", 0, 0.5, 0.5], ["Np", "1g", 0.5, 0, 0.5], ["S", "2m", 0.2296, 0, 0.7054], ["S", "2n", 0.2597, 0.5, 0.2937]], "relaxed_in": "r²SCAN+rVV10", "starting_structure": "a calculated one from the Alexandria database"}, "ground_state": {"method": "r²SCAN+rVV10", "program": "dft", "energy_above_hull_meV_per_atom": 27, "magnetic_order": "ferromagnetic", "kind_of_order_is_decided_in_this_method": false}, "notes_on_the_results": {"notes": ["Because of the f moments of Np, none of the figures below is given as a value.", "In this calculation it is an insulator, with a gap of 0.20 eV. That is judged on a k-mesh, between whose points so narrow a gap may close. Its spins are Np 3.99 μB, with what they induce around them. Spin–orbit coupling is left out, and the functional describes the f moments of Np badly, so what follows may be far from the truth.", "The chief couplings in meV, each with the first atom's number of such neighbours: Np–Np +3.03 (2 at 4.10 Å), −0.19 (2 at 7.07 Å), +0.09 (4 at 8.17 Å), −0.46 (2 at 8.19 Å).", "All of one atom's couplings add up to: Np +5.17 meV. The model fades them out between 7 and 14 Å, and each sum is of the faded ones, though the chief couplings are given whole.", "Cooled in UppASD, the model ends in another collinear order, 0.02 meV per spin below this order. That gain is 0.9% of the cooled state's energy. In that state the Np–Np pairs at 7.07 Å that are parallel in this order have a mean cosine of −1.00, and the Np–Np pairs at 8.17 Å that are parallel in this order have a mean cosine of −1.00.", "In a classical Monte Carlo (UppASD) the cooled state orders at 1.6 K, against 20 K in mean field. That state isn't the collinear order that was calculated. In two directions or three the order has next to no stiffness against a slow twist, since its couplings are weak there, or cancel. The Monte Carlo's figure then rests on what little holds the order together, and on the shape of the sample that was simulated, so it isn't given as a value. Whether and where the real crystal orders would also depend on quantum fluctuations and on the anisotropy, which is left out. The Curie–Weiss temperature is +20 K for these classical spins.", "In our tests this response put near neighbours' couplings up to about 4 meV too far in favour of the order that it started from. With couplings as weak as these, that can decide whether the order is stable, and raise its temperature and its magnons' energies and speeds.", "The remaining notes are on the crystal's structure and ground state.", "The magnetic order is undecided, since the lowest states are too close to rank with confidence.", "The magnetic order is in doubt, since the runs that ranked the orders may have filled the orbitals differently."]}, "run_times": {"this_property": ["r²SCAN single point (8 atoms, 80 k-points, spin-polarised, light settings): 19 s on 4 vCPUs (AMD EPYC).", "r²SCAN single point with exchange couplings (8 atoms, 128 k-points, spin-polarised): 66 s on 16 vCPUs (AMD EPYC).", "UppASD, classical Heisenberg Monte Carlo temperature scan with the model's ground state (1 spin and 22 couplings per cell, supercells of some thousands of spins): 25 s on 16 vCPUs (AMD EPYC).", "Together these used 26 vCPU-minutes."]}}